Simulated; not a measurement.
{"formula": "CsTlB2I8", "space_group": "R-3", "property": "electric field gradients and quadrupole couplings", "method": {"name": "r²SCAN+rVV10", "program": "dft", "known_error": "In our tests on 74 crystals, 83 quadrupole couplings of various elements lay typically 10% from the measured ones, and within 25% four times in five, though small ones can be far off."}, "notes": ["The gradients are for atoms at rest. Vzz is the tensor's principal value of largest size. A coupling is the size of eQVzz/h, for the isotope's tabulated quadrupole moment Q (Stone, IAEA, INDC(NDS)-0833, 2021). A site's number counts its element's sites in the structure's order.", "Spin–orbit coupling is left out, which can move the gradients at and beside Tl and I. In our tests it moved some heavy elements' by next to nothing, and Bi's in Bi₂Se₃ by over half.", "We haven't compared a gradient at Tl with measurement, so the known error doesn't cover it.", "The remaining notes are on the crystal's structure and ground state.", "Without spin–orbit coupling, the gap in r²SCAN+rVV10 of a halide of Tl or Pb is typically about 10% too narrow.", "With spin–orbit coupling a gap in r²SCAN+rVV10 is usually too narrow, so it needn't be nearer the real one than the gap without."], "structure": {"cell": {"a": 7.205, "c": 31.322}, "sites": [["Cs", "3a", 0, 0, 0], ["Tl", "3b", 0, 0, 0.5], ["B", "6c", 0, 0, 0.2566], ["I", "6c", 0, 0, 0.3282], ["I", "18f", 0.0163, 0.3998, 0.4344]], "relaxed_in": "r²SCAN+rVV10", "starting_structure": "a calculated one from the Alexandria database"}, "values": {"sites": {"Cs": {"Vzz_1e21_V_per_m2": -1.85, "asymmetry": 0.0, "isotope": "133Cs", "quadrupole_coupling_size_MHz": 0.153, "highest_NQR_line_MHz": 0.033}, "Tl": {"Vzz_1e21_V_per_m2": -1.45, "asymmetry": 0.0}, "B": {"Vzz_1e21_V_per_m2": -0.142, "asymmetry": 0.0, "isotope": "11B", "quadrupole_coupling_size_MHz": 0.139, "highest_NQR_line_MHz": 0.07}, "I1": {"Vzz_1e21_V_per_m2": 74.9, "asymmetry": 0.0, "Vzz_axis": "along c (towards a neighbouring B)", "isotope": "127I", "quadrupole_coupling_size_MHz": 1246, "highest_NQR_line_MHz": 374}, "I2": {"Vzz_1e21_V_per_m2": 69.3, "asymmetry": 0.19, "Vzz_axis": "towards a neighbouring B", "isotope": "127I", "quadrupole_coupling_size_MHz": 1152, "highest_NQR_line_MHz": 343}}}, "ground_state": {"method": "r²SCAN+rVV10", "program": "dft", "energy_above_hull_meV_per_atom": 40, "magnetic_order": "none"}, "notes_on_the_results": {"notes": ["By Löwdin's projections, I1's p orbital along the axis of Vzz holds 1.30 electrons, and the two across it 1.88 each on average; I2's p orbital along the axis of Vzz holds 1.31 electrons, and the two across it 1.87 each on average. These counts move charge from anions to cations, so they compare only between sites with like neighbours, and to about 0.03 electron. In our tests such counts followed large changes of a gradient, but not always those of about 10%."]}, "run_times": {"this_property": ["r²SCAN+rVV10 single point with electric field gradients (12 atoms, 81 k-points): 37 s on 4 vCPUs (Intel Xeon).", "r²SCAN+rVV10 single point (12 atoms, 81 k-points): 69 s on 4 vCPUs (Intel Xeon).", "Together these used 7.1 vCPU-minutes."]}}